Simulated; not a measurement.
{"formula": "Sr2InSbO6", "space_group": "C2/m", "property": "relaxed structure and formation energy", "method": {"name": "r²SCAN", "program": "dft", "known_error": "On oxides and halides in our tests, it missed measured formation enthalpies by 0.07 eV per atom and volumes by 1% on average. Its competing phases and elements may have used any of our builds. Put on one zero, their energies agreed within 0.13 meV per atom in nine of ten, but about one magnetic run in fifty ended in another state."}, "notes": ["A learned potential took the relaxation's first steps, and DFT finished it. No distortion of lower symmetry was looked for, except any that an order of spins or orbitals brings, so the crystal may be unstable against one.", "The values with spin–orbit coupling rest on a further run, with no atom moved. All the others leave it out.", "The hull is built from a list of measured and predicted phases of these elements, in the same method. Most of those were relaxed by a learned potential and then loosely by DFT, which in a few left the potential's cell as it was.", "A label such as O1 counts that element's sites, in the structure's order.", "The gap in r²SCAN is typically 20 to 30% too narrow, by our tests."], "values": {"formation_energy_eV_per_atom": -2.419, "energy_above_hull_meV_per_atom": 0, "cohesive_energy_eV_per_atom": 4.98, "band_gap_eV": 2.57, "gap_is_direct": false, "least_direct_gap_eV": 2.63, "density_g_per_cm3": 6.3, "volume_Å3_per_atom": 13.39, "magnetic_order": "none", "formation_energy_with_spin_orbit_eV_per_atom": -2.414, "band_gap_with_spin_orbit_eV": 2.58, "least_direct_gap_with_spin_orbit_eV": 2.63, "dimensions_of_bonding": 3, "is_polar": false, "nearest_neighbours_Å": {"Sb–O": 1.98, "In–O": 2.15, "Sr–O": 2.5}, "neighbours": {"Sr": "11 O at 2.50 to 3.17 Å [1 more O at 3.29 Å]", "In": "6 O at 2.15 Å [InO₆ octahedron]", "Sb": "6 O at 1.98 Å [SbO₆ octahedron]", "O1": "1 Sb at 1.98 Å, 1 In at 2.15 Å (Sb–O–In 155°) and 3 Sr (1 at 2.50 and 2 at 2.91 Å)", "O2": "1 Sb at 1.98 Å, 1 In at 2.15 Å (Sb–O–In 161°) and 4 Sr (2 at 2.60 to 2.63 and 2 at 3.11 to 3.17 Å)"}, "shortest_distances_of_other_pairs_Å": {"Sr–Sb": 3.48, "Sr–In": 3.5}, "lowest_mixture_of_other_formulas": [{"formula": "Sr2Sb2O7", "space_group": "Imma", "share_of_atoms": 0.412, "formation_energy_eV_per_atom": -2.335, "structure_is_from": "the Materials Project"}, {"formula": "SrIn2O4", "space_group": "Pnma", "share_of_atoms": 0.35, "formation_energy_eV_per_atom": -2.242, "structure_is_from": "the Materials Project"}, {"formula": "Sr6Sb2O11", "space_group": "P1", "share_of_atoms": 0.237, "formation_energy_eV_per_atom": -2.655, "structure_is_by_analogy": true}], "energy_above_that_mixture_meV_per_atom": -41}, "measured": ["Measured on Sr2InSbO6 (P21/c): band gap 4.2 eV (powder, diffuse reflectance).", "Measured on Sr2InSbO6 (cubic, Fm-3m): density 6.34 g/cm³.", "Measured on InO6SbSr2 (P21/c): optical gap 4.0 eV (roughly, leaving aside a weak absorption at lower energies, at room temperature, by diffuse reflectance, on a powder)."], "structure": {"cell": {"a": 9.905, "b": 5.73, "c": 5.787, "beta": 125.36}, "sites": [["Sr", "4i", 0.249, 0, 0.741], ["In", "2a", 0, 0, 0], ["Sb", "2d", 0, 0.5, 0.5], ["O", "4i", 0.2608, 0, 0.1845], ["O", "8j", 0.0422, 0.258, 0.3039]], "relaxed_in": "r²SCAN", "before_relaxation": {"source": "a calculated one from the Alexandria database", "space_group": "C2/m", "cell": {"a": 10.024, "b": 5.797, "c": 5.858, "beta": 125.26}, "sites": [["Sr", "4i", 0.2488, 0, 0.7389], ["In", "2a", 0, 0, 0], ["Sb", "2d", 0, 0.5, 0.5], ["O", "4i", 0.2612, 0, 0.1793], ["O", "8j", 0.0461, 0.2578, 0.3081]]}}, "notes_on_the_results": {"notes": ["Through its 11 O, Sr shares faces with 4 Sr, 3 In and 3 Sb, edges with 2 Sr, 1 In and 1 Sb, and corners with 10 Sr. Through its 6 O, In shares faces with 6 Sr, edges with 2 Sr, and corners with 6 Sb. Through its 6 O, Sb shares faces with 6 Sr, edges with 2 Sr, and corners with 6 In.", "The formation energy is relative to fcc Sr (ferromagnetic in r²SCAN, unlike the real metal; the moments lower that metal by about 8 meV per Sr atom), tetragonal In, rhombohedral Sb and O₂ molecules.", "Another structure of this formula, one from the Materials Project in space group P2_1/c, lies 5 meV per atom below the crystal, which counts as a tie, and has nearly the same volume.", "No moments survive from a start with parallel spins.", "The band gap is indirect, from the zone-boundary point k = (0.5, 0.5, −0.5) to Γ. The least direct gap lies at Γ. Here k is in the reciprocal axes of the conventional cell."]}, "run_times": {"relaxation_and_ground_state": ["The learned potential PET-MAD, first guess at the structure, which DFT may not use (10 atoms): 14 s on 4 vCPUs (Intel Xeon).", "r²SCAN single point, 3 runs (10 atoms): from 6 s (48 k-points) to 18 s (300 k-points) on 4 vCPUs (AMD EPYC), summing to 35 s.", "r²SCAN relaxation (10 atoms, 4×4×4 k-mesh, 4 steps): 10 s on 4 vCPUs (AMD EPYC).", "r²SCAN single point with band energies, 3 runs (10 atoms, 4×4×4 k-mesh): from 7 s (bands at 44 k-points) to 18 s (bands at 134 k-points) on 4 vCPUs (AMD EPYC), summing to 34 s.", "r²SCAN+SOC single point with band energies (10 atoms, 48 k-points, bands at 10 k-points): 8 s on 16 vCPUs (AMD EPYC).", "Together these used 8.3 vCPU-minutes."]}}